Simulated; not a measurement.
{"formula": "MgWTe3O12", "space_group": "P2", "property": "piezoelectric response", "method": {"name": "r²SCAN, from the Berry phases and stresses of strained cells, the Born charges and the vibrations at Γ, at 0 K", "program": "dft", "known_error": "In our tests of r²SCAN on three crystals like wurtzite, d₃₃ was 2 to 20% from the measured one, and a soft crystal's coefficients, or those whose electrons' and atoms' parts largely cancel, can be much further off."}, "notes": ["The values leave out spin–orbit coupling.", "The remaining notes are on the crystal's structure and ground state.", "The gap in r²SCAN is typically 20 to 30% too narrow, by our tests."], "caution": "The crystal's structure or ground state is in some doubt; see the notes after the results.", "values": {"largest_longitudinal_e_C_per_m2": null, "largest_longitudinal_d_pC_per_N": null, "largest_shear_d_pC_per_N": null, "size_of_hydrostatic_d_pC_per_N": null, "largest_longitudinal_g_mV_m_per_N": null, "largest_thickness_coupling_k2_percent": null, "largest_shear_thickness_coupling_k2_percent": null, "largest_clamped_film_e31f_C_per_m2": null, "largest_harvesting_figure_GPa": null, "e_C_per_m2": null, "d_pC_per_N": null}, "structure": {"cell": {"a": 5.155, "b": 8.634, "c": 5.193, "beta": 92.36}, "sites": [["Mg", "1a", 0, -0.0049, 0], ["W", "1c", 0.5, 0.6981, 0], ["Te", "1a", 0, 0.3967, 0], ["Te", "1b", 0, 0.2139, 0.5], ["Te", "1d", 0.5, 0.8968, 0.5], ["O", "2e", 0.1889, 0.3797, 0.6889], ["O", "2e", 0.1889, 0.0603, 0.6823], ["O", "2e", 0.2059, 0.2313, 0.1878], ["O", "2e", 0.2538, 0.5462, 0.1042], ["O", "2e", 0.2803, 0.8558, 0.1512], ["O", "2e", 0.3141, 0.731, 0.6826]], "relaxed_in": "r²SCAN", "starting_structure": "a calculated one from the Materials Project"}, "ground_state": {"method": "r²SCAN", "program": "dft", "energy_above_hull_meV_per_atom": 123, "magnetic_order": "none"}, "notes_on_the_results": {"notes": ["No reliable coefficients were found. A vibration at Γ is imaginary, at 145i cm⁻¹, so in r²SCAN the crystal would distort, unless zero-point motion or heat holds it. The response to a strain is given only at a minimum. That vibration's kinetic energy is 66% O, 20% W and 14% Te. Moving the atoms along the vibration at 145i cm⁻¹ would lower the space group to P1.", "The remaining notes are on the crystal's structure and ground state.", "Another structure of this formula, one from the Materials Project in space group P2 too but with its atoms arranged differently, lies 11 meV per atom below the crystal."]}, "run_times": {"this_property": ["r²SCAN DFPT Γ-point phonons, permittivity and Born charges with their ground state (17 atoms, 72 k-points, further k-points of its own for the field's response): 89 s on 16 vCPUs (Intel Xeon)."]}}